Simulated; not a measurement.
{"formula": "Li2PbThCl8", "space_group": "P-1", "property": "spin–orbit splittings at the band edges", "method": {"name": "r²SCAN with spin–orbit coupling", "program": "dft", "known_error": "In our tests on 11 semiconductors with no atom heavier than tellurium, r²SCAN's split-off energies were typically 5% under the measured ones (in Carrier and Wei, arXiv:cond-mat/0403409), while its gaps are usually too narrow, and its spin splittings have had only one test against measurement (Sakano et al., arXiv:1205.3005)."}, "notes": ["The bands, and so the gap, were made self-consistent with spin–orbit coupling, with no atom moved.", "The crystal has an inversion, which with time reversal keeps every level twofold, so no band's spins are split.", "Coordinates of k are in the reciprocal axes of the conventional cell.", "The remaining notes are on the crystal's structure and ground state.", "Without spin–orbit coupling, the gap in r²SCAN+rVV10 of a halide of Tl or Pb is typically about 10% too narrow.", "With spin–orbit coupling a gap in r²SCAN+rVV10 is usually too narrow, so it needn't be nearer the real one than the gap without."], "values": {"r²SCAN_gap_without_the_coupling_eV": 4.19, "r²SCAN_gap_with_the_coupling_eV": 3.79, "valence_top_at": "near k = (−0.07, 0.15, 0.53)", "conduction_bottom_at": "zone-boundary point k = (0, 0.5, 0.5)", "valence_spin_splitting_meV": 0, "valence_spin_splitting_coefficient_α_eV_Å": 0, "conduction_spin_splitting_meV": 0, "conduction_spin_splitting_coefficient_α_eV_Å": 0}, "structure": {"cell": {"a": 6.291, "b": 6.574, "c": 8.637, "alpha": 71.89, "beta": 90.24, "gamma": 79.31}, "sites": [["Li", "2i", 0.4567, 0.3644, 0.1715], ["Pb", "1a", 0, 0, 0], ["Th", "1b", 0, 0, 0.5], ["Cl", "2i", 0.1114, 0.2398, 0.6767], ["Cl", "2i", 0.1012, 0.2622, 0.2045], ["Cl", "2i", 0.3934, 0.7479, 0.5578], ["Cl", "2i", 0.4205, 0.7381, 0.0529]], "relaxed_in": "r²SCAN+rVV10", "starting_structure": "a calculated one from the Alexandria database"}, "ground_state": {"method": "r²SCAN+rVV10", "program": "dft", "energy_above_hull_meV_per_atom": 84, "magnetic_order": "none"}, "notes_on_the_results": {"notes": ["Without the coupling, the conduction edge at Γ has three levels within 273 meV. With it, the second pair of levels there lies 355 meV higher than the first, and the third 554 meV higher. The closest fit to one threefold level has a split-off energy of 412 meV. That doesn't count as a value, since they may be unrelated f levels of Th.", "Without the coupling, the valence edge isn't a threefold level that lies clear of the other bands, so it gets no split-off energy."]}, "run_times": {"this_property": ["r²SCAN single point (12 atoms, 40 k-points): 25 s on 4 vCPUs (Intel Xeon).", "r²SCAN single point (12 atoms, 120 k-points): 10 s on 16 vCPUs (Intel Xeon).", "r²SCAN single point with band energies, 3 runs (12 atoms, 40 k-points): from 11 s (bands at 46 k-points) to 13 s (bands at 30 k-points) on 16 vCPUs (Intel Xeon), summing to 37 s.", "r²SCAN+SOC single point with band energies (12 atoms, 40 k-points, with a search for the band edges over many further k-points): 10 s on 16 vCPUs (AMD EPYC).", "Together these used 17 vCPU-minutes."]}}